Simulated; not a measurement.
{"formula": "Cs2UBr5Cl", "space_group": "I4mm", "property": "electric field gradients and quadrupole couplings", "method": {"name": "r²SCAN+U (U = 1 eV on uranium)", "program": "dft", "known_error": "In our tests on 74 crystals, none a known magnet or with a U, 83 quadrupole couplings lay typically 10% from the measured ones, but small ones can be far off, and in four salts with nearly degenerate d orbitals Fe's Mössbauer splittings were mostly 1.6 to 3 times too large."}, "notes": ["The gradients are for atoms at rest. Vzz is the tensor's principal value of largest size. A coupling is the size of eQVzz/h, for the isotope's tabulated quadrupole moment Q (Stone, IAEA, INDC(NDS)-0833, 2021). A site's number counts its element's sites in the structure's order.", "Spin–orbit coupling is left out, which can move the gradients at and beside U. In our tests it moved some heavy elements' by next to nothing, and Bi's in Bi₂Se₃ by over half.", "The remaining notes are on the crystal's structure and ground state.", "The ground state's moments on uranium are the spins alone, without the orbital moments that spin–orbit coupling brings. The real moments on uranium, and their order, may be quite different, or they may vanish.", "In our tests on UO₂, CeO₂ and CeF₃, the gap in r²SCAN+U was about 1 to 3 eV too narrow (against the measured gaps in Chen and Kaltsoyannis, J. Phys. Chem. C 126, 11426, 2022; Lukens et al., Chemical Science, 2023; and Itoh et al., Journal of Luminescence, 2009).", "With spin–orbit coupling a gap in r²SCAN+U is usually too narrow, so it needn't be nearer the real one than the gap without.", "r²SCAN+U can choose the wrong magnetic order, or give one to a crystal that really has none."], "caution": "The crystal's structure or ground state is in some doubt; see the notes after the results.", "structure": {"cell": {"a": 7.931, "c": 11.054}, "sites": [["Cs", "4b", 0, 0.5, 0], ["U", "2a", 0, 0, 0.2484], ["Br", "2a", 0, 0, 0.5], ["Br", "8c", 0.249, 0.249, 0.2505], ["Cl", "2a", 0, 0, 0.0125]], "relaxed_in": "r²SCAN+U (U = 1 eV on uranium)", "starting_structure": "a calculated one from the Alexandria database"}, "values": {"sites": {"Cs": {"Vzz_1e21_V_per_m2": 0.83, "asymmetry": 0.06, "isotope": "133Cs", "quadrupole_coupling_size_MHz": 0.069, "highest_NQR_line_MHz": 0.015}, "U": {"Vzz_1e21_V_per_m2": null}, "Br1": {"Vzz_1e21_V_per_m2": 5.65, "asymmetry": 0.0, "isotope": "79Br", "quadrupole_coupling_size_MHz": 42.2, "highest_NQR_line_MHz": 21.1}, "Br2": {"Vzz_1e21_V_per_m2": 5.68, "asymmetry": 0.1, "isotope": "79Br", "quadrupole_coupling_size_MHz": 42.4, "highest_NQR_line_MHz": 21.2}, "Cl": {"Vzz_1e21_V_per_m2": 2.2, "asymmetry": 0.03, "Vzz_axis": "along c (towards a neighbouring U)", "isotope": "35Cl", "quadrupole_coupling_size_MHz": 4.34, "highest_NQR_line_MHz": 2.17}}}, "ground_state": {"method": "r²SCAN+U", "program": "dft", "energy_above_hull_meV_per_atom": 2, "magnetic_order": "ferromagnetic", "kind_of_order_is_decided_in_this_method": false}, "notes_on_the_results": {"notes": ["In 10²¹ V/m², Vzz comes out as +7.55 (asymmetry 0.51) at U. That isn't given as a value, since the f shell may be partly filled, and this calculation can't be relied on for which of its orbitals are filled.", "By Löwdin's projections, Cl's p orbital along the axis of Vzz holds 1.74 electrons, and the two across it 1.81 each on average. These counts move charge from anions to cations, so they compare only between sites with like neighbours, and to about 0.03 electron. In our tests an imbalance of under 0.2 electron followed the gradient poorly.", "The gradients are those of the magnetic state, whose order, uneven filling of the orbitals or slight distortion can give a site a gradient or an asymmetry that the structure's symmetry forbids. Where it makes a site's atoms differ, the largest is given. Vzz runs from +0.76 to +0.83 at Cs. An NQR line leaves out the hyperfine field of that order, which would split it.", "The remaining notes are on the crystal's structure and ground state.", "The magnetic order is undecided, since the lowest states are too close to rank with confidence. The spins lie 7.9 Å or more apart and hardly couple, so they would be paramagnetic at all but the lowest temperatures.", "The gap depends on the order: in r²SCAN+U and on the same k-points, another state, with opposed spins and no net moment, has a gap that is 0.09 eV wider.", "An order of the f orbitals strains the crystal by up to 0.4% and shifts atoms by up to 0.08 Å, which is averaged out in the structure that is given.", "The electrons with a U may settle in several states, and this is the lowest that a search found in this cell."]}, "run_times": {"this_property": ["r²SCAN+U single point with electric field gradients (9 atoms, 128 k-points, spin-polarised): 20 s on 16 vCPUs (AMD EPYC).", "r²SCAN+U single point (9 atoms, 128 k-points, spin-polarised): 82 s on 16 vCPUs (Intel Xeon).", "Together these used 27 vCPU-minutes."]}}